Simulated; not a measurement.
{"formula": "TiO2", "space_group": "P4_2/mnm", "property": "a dopant's or impurity's charge states, levels and formation energy", "of": {"defect": "Hf on Ti's site"}, "series": ["Guests on Ti's site in TiO2 (P4_2/mnm)", "Hf on Ti's site in different crystals"], "results": {"r²SCAN": {"method": {"name": "r²SCAN supercell at one k-point, searched from several starting structures in PBEsol, corrected for its size, and set against HSE06's band edges, with the energies of the states that are stable or nearly so from a larger supercell of 192 atoms", "program": "VASP 6.6.1 for the supercells and the alignment of the band edges, and our DFT code for the host's permittivities, gap in HSE06 and competing phases, with our own scripts for the search, the relaxations and the size correction", "known_error": "As it's run here, against 33 measured levels of 4d and 5d metals on a site (21 in Si or Ge), this method was 0.18 eV off on average, or 14% of the gap (35% at worst), and mostly too high, where guessing mid-gap is 26% off. Any that it didn't find in the gap (5) count as at its edge. That passed our mark. The tests of the method as it's run here weren't blind: the calculation, and our rules for which values count, were refined after results on those cases had been seen, though nothing was fitted to them. Formation energies were checked only for 8 interstitial 3d metals in Si, and were 0.43 eV (16%) from measured ones on average, and mostly too low.", "formation_energies": "They are VASP's, all raised by 0.34 eV, which is our DFT code's difference from it on single points at a charge of 0, each with its own elements. That is because VASP's PAW files here are lighter. The codes' difference can change with the guest's valence and bonds, so at another charge most of that shift may not apply."}, "values": {"host_band_gap_in_HSE06_eV": 3.38, "stable_charges": [0], "further_charges_may_be_stable": true, "transition_levels": [], "formation_energy_with_fermi_level_at_valence_band_top_eV": {"0": 0.44}, "formation_energy_with_fermi_level_in_mid_gap_eV": 0.44, "growth_for_these_energies": {"favours_the_defect": "most", "chemical_potentials_from_elements_at_0_K_eV": {"Hf": -4.0, "Ti": -2.55}, "in_equilibrium_with": ["solid HfO₂ from the Materials Project"]}}, "bader_charges": {"method": "Bader's partition of r²SCAN's density in our DFT code, on VASP's structures and spins, in units of e. They are usually much smaller than formal charges.", "by_the_cell's_charge": {"+2": {"guest": 2.73, "atom_that_it_replaces": 2.38, "nearest_neighbours": [{"element": "O", "count": 6, "mean_charge": -1.14, "in_the_perfect_crystal": -1.19}]}, "0": {"guest": 2.73, "atom_that_it_replaces": 2.38, "nearest_neighbours": [{"element": "O", "count": 6, "mean_charge": -1.24, "in_the_perfect_crystal": -1.19}]}}}, "second_code": {"method": "Our DFT code repeated the stable states in r²SCAN as single points on VASP's structures and spins, with its own PAW files and its own energies of the elements. It then searched each for a lower electronic state, with the spin free and the atoms held. The structures, the band edges, any change in a larger supercell and any hydrogen-like estimate are taken from the first calculation, so those aren't checked.", "formation_energy_from_the_elements_in_mid_gap": {"dft_eV": -1.01, "difference_as_percent": 25.5}, "search_by_charge": {"+2": "It found no state more than 0.05 eV lower.", "0": "It found no state more than 0.05 eV lower."}}}, "HSE06": {"method": {"name": "HSE06 supercell at one k-point, with the atoms relaxed from where r²SCAN left them after a search in PBEsol, and corrected for its size, with r²SCAN's changes of energy in a larger supercell of 192 atoms", "program": "Our DFT code, after the semilocal runs in VASP 6.6.1, with our own scripts for the search, the relaxations and the size correction", "known_error": "As it's run here, against 33 measured levels of 4d and 5d metals on a site (21 in Si or Ge), this method was 0.12 eV off on average, or 10% of the gap (32% at worst), and mostly too high, where guessing mid-gap is 26% off. Any that it didn't find in the gap (6) count as at its edge. That passed our mark. The tests of the method as it's run here weren't blind: the calculation, and our rules for which values count, were refined after results on those cases had been seen, though nothing was fitted to them."}, "values": {"host_band_gap_eV": 3.42, "stable_charges": null, "transition_levels": null}}, "DD-RSH-CAM": {"method": {"name": "DD-RSH-CAM supercell at one k-point, with the atoms relaxed from where r²SCAN left them after a search in PBEsol, and corrected for its size, with r²SCAN's changes of energy in a larger supercell of 192 atoms", "program": "Our DFT code, after the semilocal runs in VASP 6.6.1, with our own scripts for the search, the relaxations and the size correction", "known_error": "As it's run here, against 31 measured levels of 4d and 5d metals on a site (21 in Si or Ge), this method was 0.17 eV off on average, or 13% of the gap (32% at worst), and mostly too high, where guessing mid-gap is 25% off. Any that it didn't find in the gap (6) count as at its edge. That passed our mark. It gave no value for 2 more. The tests of the method as it's run here weren't blind: the calculation, and our rules for which values count, were refined after results on those cases had been seen, though nothing was fitted to them."}, "values": {"host_band_gap_eV": 4.12, "stable_charges": null, "transition_levels": null}}}, "formation_energy_from_the_elements_in_mid_gap": {"about": "The guest comes from its element at 0 K, and any atom that it replaces returns to its own, so no compound limits their chemical potentials. The Fermi level is in the middle of HSE06's gap, and each method has its own lowest charge there. The elements have r²SCAN's structures and magnetic orders in each method, but for weak moments and moves worth under 0.05 eV, and any change that r²SCAN found in a larger supercell is added in each. Unless it's noted otherwise, the r²SCAN and rev-vdW-DF2 values are VASP's, shifted by our DFT code's difference from it on single points in r²SCAN. The HSE06 value comes from the same code and supercells as its levels, with no dispersion forces. The rev-vdW-DF2 value comes from single points in VASP on r²SCAN's structures and spins, at each charge within 0.5 eV of the lowest in r²SCAN. HSE06's and rev-vdW-DF2's formation energies haven't been checked against measurements. HSE06's value rests on elemental Hf and Ti, and a hybrid is poorly suited to a metal with partly filled d bands. The shift of VASP's values is 0.34 eV upwards.", "r²SCAN": {"program": "VASP, shifted towards our DFT code", "charge": 0, "energy_eV": -1.01}, "HSE06": {"program": "our DFT code", "charge": 0, "energy_eV": -0.99, "by_charge_with_fermi_level_at_valence_band_top_eV": {"0": -0.99}}, "rev-vdW-DF2": {"program": "VASP, shifted towards our DFT code", "charge": 0, "energy_eV": -0.82}, "agreement": {"on_the_sign": "they agree", "spread_eV": 0.19, "spread_as_percent_of_the_mean_size": 20}}, "explaining_quantities": {"about": "These are for the first supercell, and the charges that came out stable, except those whose energy is only an estimate. Each functional relaxes from the last one's structure, and stops once it's predicted to gain under 8 meV more (16 in r²SCAN, after its first step), so distances may be a few hundredths of an Å off its own minimum, or still the last one's. One k-point can split bonds that should be equal, by as much as 6% for a soft centre in a narrow gap, and so a splitting of that size doesn't show a real distortion. A guest's move off its site may be false too. Orbitals are Kohn–Sham ones at the supercell's one k-point, which misses the band edges, and count from that functional's own valence-band top with no correction for the cell's charge, so they aren't transition levels. The nearest atoms needn't all be bonded.", "host_band_edges_on_r²SCAN's_structure_with_the_mean_potentials_aligned": {"r²SCAN": {"valence_band_top_eV": 0.0, "conduction_band_bottom_eV": 2.19}, "HSE06": {"valence_band_top_eV": -0.63, "conduction_band_bottom_eV": 2.75}}, "r²SCAN": {"moments_and_shares": "within VASP's atomic spheres", "nearest_atoms_of_the_replaced_atom_Å": {"O": [1.95, 1.95, 1.95, 1.95, 1.98, 1.98]}, "by_charge": {"+2": {"is_settled": false, "nearest_atoms_Å": {"O": [1.97, 2.02, 2.03, 2.05, 2.06, 2.16]}, "guest_off_its_site_Å": 0.1, "largest_move_of_a_host_atom_Å": 0.97, "the_cell's_moment_μB": 0, "highest_filled_orbital": {"eV": -0.19, "percent_on_the_guest": 0}, "lowest_empty_orbital": {"eV": 2.44, "percent_on_the_guest": 0}}, "0": {"no_atom_moved_in_this_functional": true, "nearest_atoms_Å": {"O": [2.04, 2.04, 2.04, 2.04, 2.05, 2.05]}, "guest_off_its_site_Å": 0.01, "largest_move_of_a_host_atom_Å": 0.11, "the_cell's_moment_μB": 0, "highest_filled_orbital": {"eV": -0.15, "percent_on_the_guest": 0}, "lowest_empty_orbital": {"eV": 2.41, "percent_on_the_guest": 0}}}}, "HSE06": {"moments_and_shares": "Hirshfeld's and Voronoi's, in our DFT code", "nearest_atoms_of_the_replaced_atom_Å": {"O": [1.94, 1.94, 1.94, 1.94, 1.99, 1.99]}, "by_charge": {"+2": {"is_settled": false, "nearest_atoms_Å": {"O": [1.97, 2.04, 2.04, 2.07, 2.08, 2.18]}, "guest_off_its_site_Å": 0.1, "largest_move_of_a_host_atom_Å": 1.0, "the_cell's_moment_μB": 0, "highest_filled_orbital": {"eV": -0.21, "percent_on_the_guest": 0}, "lowest_empty_orbital": {"eV": 3.66, "percent_on_the_guest": 0}}, "0": {"is_settled": false, "nearest_atoms_Å": {"O": [2.06, 2.06, 2.06, 2.06, 2.06, 2.06]}, "guest_off_its_site_Å": 0.0, "largest_move_of_a_host_atom_Å": 0.12, "the_cell's_moment_μB": 0, "highest_filled_orbital": {"eV": -0.16, "percent_on_the_guest": 0}, "lowest_empty_orbital": {"eV": 3.6, "percent_on_the_guest": 0}}}}, "DD-RSH-CAM": {"moments_and_shares": "Hirshfeld's and Voronoi's, in our DFT code", "nearest_atoms_of_the_replaced_atom_Å": {"O": [1.94, 1.94, 1.94, 1.94, 1.99, 1.99]}, "by_charge": {"+2": {"is_settled": false, "nearest_atoms_Å": {"O": [1.97, 2.04, 2.05, 2.07, 2.08, 2.19]}, "guest_off_its_site_Å": 0.1, "largest_move_of_a_host_atom_Å": 1.01, "the_cell's_moment_μB": 0, "highest_filled_orbital": {"eV": -0.22, "percent_on_the_guest": 0}, "lowest_empty_orbital": {"eV": 4.35, "percent_on_the_guest": 0}}, "0": {"is_settled": false, "nearest_atoms_Å": {"O": [2.06, 2.06, 2.06, 2.06, 2.07, 2.07]}, "guest_off_its_site_Å": 0.0, "largest_move_of_a_host_atom_Å": 0.13, "the_cell's_moment_μB": 0, "highest_filled_orbital": {"eV": -0.17, "percent_on_the_guest": 0}, "lowest_empty_orbital": {"eV": 4.29, "percent_on_the_guest": 0}}}}}, "structure": {"host": {"relaxed_in": "r²SCAN", "relaxed_by": "our DFT code", "cell": {"a": 4.596, "c": 2.953}, "sites": [["Ti", "2a", 0, 0, 0], ["O", "4f", 0.3046, 0.3046, 0]], "starting_structure": "a measured one from the Crystallography Open Database"}, "defect_in_r²SCAN": {"supercell_vectors_Å": [[9.193, 0.0, -2.953], [0.0, 4.596, -8.859], [4.596, 9.193, 0.0]], "the_16_nearest_atoms_from_the_guest_by_charge_Å": {"+2, not settled": [["O", 0.87, -0.89, -1.52], ["O", 0.83, -0.82, 1.65], ["O", 1.37, 1.49, 0.1], ["O", -0.92, 1.0, -1.54], ["O", -1.43, -1.48, 0.05], ["O", -1.71, 0.89, 0.99], ["Ti", -0.07, 0.07, -2.96], ["O", -2.92, 1.24, 0.2], ["Ti", 0.11, -0.11, 3.26], ["O", 3.11, -1.32, 0.08], ["O", 1.33, -3.12, 0.1], ["Ti", 2.23, -2.3, -1.35], ["O", 1.41, 1.41, -2.87], ["O", -1.45, -1.36, -2.89], ["Ti", 2.3, -2.22, 1.57], ["Ti", -2.35, -2.29, -1.42]], "0": [["O", 1.45, 1.44, 0.0], ["O", -1.44, -1.44, 0.0], ["O", -0.92, 0.92, 1.57], ["O", -0.92, 0.92, -1.58], ["O", 0.93, -0.93, 1.57], ["O", 0.93, -0.93, -1.57], ["Ti", 0.01, -0.01, -3.01], ["Ti", 0.01, 0.0, 3.01], ["O", -1.39, 3.17, 0.0], ["O", -3.18, 1.38, 0.0], ["O", 1.39, -3.18, 0.0], ["O", 3.19, -1.39, 0.0], ["O", -1.41, -1.41, 2.95], ["O", 1.42, 1.4, -2.95], ["O", 1.41, 1.4, 2.96], ["O", -1.4, -1.41, -2.96]]}}}, "notes": {"on all the methods": ["Charges from +2 to −2 were calculated, in a supercell of 78 atoms whose images lie 9.7 Å apart. There, at one mean-value k-point, away from Γ, VASP relaxed 50 defect structures with PBEsol, and then, with r²SCAN, the best at each charge that the defect held. A relaxation stops, often at its first step in the second functional, once it is predicted to gain under 4 meV more in the first or 8 meV in the second (16 after its first step), and that gain is counted. One that runs out of steps may have up to 50 meV left. The size correction (after Kumagai and Oba) uses a static permittivity of over 200. Of the structures in PBEsol, 16 began from random distortions, at charges of +2 and 0, and twelve of these came to no usable end. Where PBEsol left other forms near the best there, the lowest few were relaxed in r²SCAN too. Next, one in PBEsol began from the best structure of a nearby charge. Last, at +2, ten in PBEsol began with two of the host's O atoms joined, which led to a lower state at a charge of +2. That stage, with its finds carried to nearby charges, lowered the first supercell's own state by 0.32 eV at +2.", "An electron that might trap itself beside it wasn't sought.", "This Hf has no valence electron left to give once the defect's charge is 0, so at +2 the further holes are on the host's atoms.", "Only the nearest neighbours are listed, so longer bonds may be left out.", "Every value leaves out spin–orbit coupling, which in r²SCAN hardly changes the host's gap. It is strong in the 5d shell of Hf, so any level or spin that involves that shell is less sure.", "The host was relaxed with its symmetry kept. On a coarser k-mesh that both codes took, VASP's gap with the supercell's PAW files differs from our DFT code's in HSE06 by −0.077 eV (−2.3%), and in DD-RSH-CAM by −0.083 eV (−2.1%). The conduction-band bottom is set by our DFT code's gap, so depths below it from VASP's cells would change by as much against VASP's own.", "DD-RSH-CAM's share of exact exchange comes from the electronic permittivity in r²SCAN, and wasn't made self-consistent. Fitted to the screening in the random-phase approximation on r²SCAN's bands, its inverse range is 1.44 Å⁻¹.", "The search can still miss a lower structure. In 91 settled defects of a random sample, twelve further random starting structures at each charge that they held lowered the least energy at some Fermi level by over 0.1 eV in 11, in r²SCAN's first supercell. The median of those falls was 0.4 eV (17% of the gap), and the largest 1.9 eV. Counting unstable charges too, 27 of 424 states fell by over 0.1 eV. This record's values include no such further random structures.", "At a charge of +2, the search's last stage replaced its earlier state, for a gain of under 0.5 eV. That earlier state could still be the lower in a larger supercell or a hybrid.", "To scale any error here, 0.1 eV is 3% of this crystal's gap in HSE06. The tests and other runs of ours that the methods' notes cite mostly used earlier builds of the programs."], "on r²SCAN": ["Aligned by the mean electrostatic potential, HSE06's valence-band top lies 0.63 eV below r²SCAN's, and its conduction-band bottom 0.56 eV above r²SCAN's, whose gap is 2.19 eV with the supercell's settings. Unless it is said below, a deep level stays put while those edges move, so its depth changes by that edge's shift.", "With r²SCAN, VASP also relaxed the states that are stable or nearly so in a larger supercell, of 192 atoms whose images lie 13.0 Å apart, and corrected them likewise. That changed their energies by +0.07 eV at +2 and 0.00 eV at 0. The results include those changes, while the structures are the first cell's. Any other charge takes the change of the nearest one that was repeated. Counting from the valence-band top, the first cell alone gave (+2/0) unsettled at 0.11 eV.", "At a charge of 0, it has 6 O at 2.04 Å, where Ti had 6 O at 1.95 to 1.98 Å. At a charge of +2, it has 6 O at 1.97 to 2.16 Å, where Ti had 6 O at 1.95 to 1.98 Å, and one O atom has moved 1.0 Å off its site, and two O have formed a bond of 1.48 Å.", "Where Hf has a partly filled d or f shell, its levels are less sure, since r²SCAN misplaces such a shell.", "These further numbers aren't settled. With a calculated band mass of 0.9 free-electron masses, a hydrogen-like model would bind the electron at a charge of +1 by under 0.01 eV.", "At a charge of +2, but for the move of the valence-band top to HSE06's, holes are bound hardly more deeply than in the perfect crystal, if at all, and may lie on the host. So that charge isn't counted. Whether a charge more positive than 0 is stable isn't known, since that turns on an energy that this method can't give.", "These numbers aren't settled, and are only for information. With the Fermi level at the valence-band top, the formation energy came out at 0.29 eV at a charge of +2. Counted from the valence-band top, the runs put the level (+2/0) at 0.08 eV.", "O₂ is taken as no richer than at 1000 K and 1 bar, and all else is at 0 K.", "In such a compound of Ti, HSE06's gap may be too wide as well as too narrow, and the levels' depths err with it. The edges' error also passes into the formation energies of charged states, and of those with a shallow or localised carrier.", "The chemical potentials rest on energies at 0 K in r²SCAN, by our DFT code, of the elements, the host and any competing phases, each relaxed within its symmetry and searched for lower magnetic states in small cells. Those phases were picked from lists of known and predicted crystals by earlier calculations and learned potentials' estimates, so one may have been missed. Unmeasured cells that seem to be only the host with a little of the guest weren't counted.", "The formation energy depends only on the difference between the two chemical potentials, and other pairs may give the same."], "on HSE06": ["Our DFT code then relaxed the perfect cell and two of the defect's structures in HSE06, on the same lattice. The perfect cell's atoms moved by up to 0.02 Å, which gained 0.06 eV, and the defect's structures were given the same moves beforehand. The valence-band top and the gap of 3.42 eV are HSE06's by our DFT code for the crystal's own cell, whose atoms were relaxed likewise, but on a k-mesh and with its symmetry kept. That widened the gap by 0.04 eV.", "The study in r²SCAN has these doubts. At a charge of +2, but for the move of the valence-band top to HSE06's, holes are bound hardly more deeply than in the perfect crystal, if at all, and may lie on the host. So that charge isn't counted. Whether a charge more positive than 0 is stable isn't known, since that turns on an energy that this method can't give. The hybrid started only from its structures, so a level beside a charge of +2 isn't settled here either.", "At a charge of +2, some of the holes are in a bond between the host's own O atoms. In HSE06 the lowest such bond that we found in the perfect crystal, calculated likewise, has its own level (+2/0) 0.47 eV above the valence-band top. The defect's state in HSE06 lies 0.13 eV higher than it would with such holes in such bonds far away, so they are taken as the host's, and that method counts no charge from +2 up. Whether a charge more positive than 0 is stable isn't known.", "At each structure's end our DFT code searched for a lower electronic state, with the net spin free. The atoms were held in that search, so it can miss a state that is lower only once they have moved. For the states that count it found none more than 0.03 eV lower.", "With r²SCAN, VASP also relaxed the states that are stable or nearly so in a larger supercell, of 192 atoms whose images lie 13.0 Å apart, and corrected them likewise. That changed their energies by +0.07 eV at +2 and 0.00 eV at 0. HSE06 wasn't run in that cell, and its energies at those charges are given the same changes. Any other charge takes the change of the nearest one that was repeated.", "As the Fermi level rises through the gap, the defect's charge seems to go from +2 to 0. (+2/0) isn't settled: at a charge of +1, its electron might trap itself in so polar a crystal, and no distortion that would trap it was calculated. Whatever that state's energy, the charges +2 and 0 cross 0.40 eV above the valence-band top and 3.01 eV below the conduction-band bottom. The charge of 0 may not be stable at all, since the state at a charge of +1 may lie lower. No negative state was found to be stable in the gap.", "Counting from the valence-band top, the study from r²SCAN's energies, in HSE06's gap of 3.38 eV on r²SCAN's structure, has (+2/0) unsettled at 0.08 eV. Not all of that study's levels are settled.", "At a charge of 0, it has 6 O at 2.06 Å, where Ti had 6 O at 1.94 to 1.99 Å. At a charge of +2, it has 6 O at 1.97 to 2.18 Å, where Ti had 6 O at 1.94 to 1.99 Å, and one O atom has moved 1.0 Å off its site, and two O have formed a bond of 1.44 Å.", "The defect's own relaxation in HSE06 gained 0.12 eV at +2 and 0.03 eV at 0.", "Where Hf has a partly filled d or f shell, its levels are less sure, since its starting structures and spins come from semilocal functionals, and a hybrid too can misplace such a shell.", "In such a compound of Ti, HSE06's gap may be too wide as well as too narrow, and the levels' depths err with it."], "on DD-RSH-CAM": ["Our DFT code then relaxed the perfect cell and two of the defect's structures in DD-RSH-CAM, on the same lattice. The perfect cell's atoms moved by up to 0.02 Å, which gained 0.12 eV, and the defect's structures were given the same moves beforehand. The valence-band top and the gap of 4.12 eV are DD-RSH-CAM's by our DFT code for the crystal's own cell, whose atoms were relaxed likewise, but on a k-mesh and with its symmetry kept. That widened the gap by 0.07 eV. DD-RSH-CAM's share of exact exchange falls from 100% at short range to 14% at long range, which is the inverse of the crystal's electronic permittivity, and is half way between at 0.3 Å. Where a band edge is made of d levels whose shell isn't full, DD-RSH-CAM's gap can be far too wide: by 1 to 3 eV in the monoxides from MnO to NiO (Liu et al., 2020, J. Phys.: Condens. Matter 32, 015502). In our tests it is 0.7 eV too wide in TiO₂, whose shell is empty, and in LiCoO₂, whose cobalt has no moment, it is 6.5 eV where HSE06 gives 4.2.", "The study in r²SCAN has these doubts. At a charge of +2, but for the move of the valence-band top to HSE06's, holes are bound hardly more deeply than in the perfect crystal, if at all, and may lie on the host. So that charge isn't counted. Whether a charge more positive than 0 is stable isn't known, since that turns on an energy that this method can't give. The hybrid started only from its structures, so a level beside a charge of +2 isn't settled here either.", "At a charge of +2, some of the holes are in a bond between the host's own O atoms. In DD-RSH-CAM the lowest such bond that we found in the perfect crystal, calculated likewise, has its own level (+2/0) 0.80 eV above the valence-band top. The defect's state in DD-RSH-CAM lies 0.15 eV higher than it would with such holes in such bonds far away, so they are taken as the host's, and that method counts no charge from +2 up. Whether a charge more positive than 0 is stable isn't known.", "At each structure's end our DFT code searched for a lower electronic state, with the net spin free. The atoms were held in that search, so it can miss a state that is lower only once they have moved. For the states that count it found none more than 0.03 eV lower.", "With r²SCAN, VASP also relaxed the states that are stable or nearly so in a larger supercell, of 192 atoms whose images lie 13.0 Å apart, and corrected them likewise. That changed their energies by +0.07 eV at +2 and 0.00 eV at 0. DD-RSH-CAM wasn't run in that cell, and its energies at those charges are given the same changes. Any other charge takes the change of the nearest one that was repeated.", "As the Fermi level rises through the gap, the defect's charge seems to go from +2 to 0. (+2/0) isn't settled: at a charge of +1, its electron might trap itself in so polar a crystal, and no distortion that would trap it was calculated. Whatever that state's energy, the charges +2 and 0 cross 0.73 eV above the valence-band top and 3.39 eV below the conduction-band bottom. The charge of 0 may not be stable at all, since the state at a charge of +1 may lie lower. No negative state was found to be stable in the gap.", "Counting from the valence-band top, the study from r²SCAN's energies, in HSE06's gap of 3.4 eV, has (+2/0) unsettled at 0.08 eV. Not all of that study's levels are settled.", "At a charge of 0, it has 6 O at 2.06 Å, where Ti had 6 O at 1.94 to 2.00 Å. At a charge of +2, it has 6 O at 1.97 to 2.19 Å, where Ti had 6 O at 1.94 to 2.00 Å, and one O atom has moved 1.0 Å off its site, and two O have formed a bond of 1.44 Å.", "The defect's own relaxation in DD-RSH-CAM gained 0.16 eV at +2 and 0.04 eV at 0.", "Where Hf has a partly filled d or f shell, its levels are less sure, since its starting structures and spins come from semilocal functionals, and a hybrid too can misplace such a shell."]}, "run_times": ["HSE06 single point, with a search for lower states, in our DFT code (78 atoms): 280 s on 8 vCPUs (AMD EPYC).", "HSE06 relaxation, with a search for lower states, in our DFT code, 2 runs (78 atoms): 139 to 1,381 s each on 8 vCPUs (AMD EPYC, Intel Xeon).", "HSE06 band edges of the host in our DFT code (6 atoms): 11 s on 16 vCPUs (AMD EPYC).", "HSE06 relaxation of the host's own cell in our DFT code (6 atoms): 34 s on 8 vCPUs (Intel Xeon).", "HSE06 band edges of the host in our DFT code (6 atoms): 11 s on 8 vCPUs (AMD EPYC).", "HSE06 relaxation, with a search for lower states, in our DFT code (78 atoms): 18 s on one H200.", "DD-RSH-CAM single point, with a search for lower states, in our DFT code (78 atoms): 417 s on 8 vCPUs (AMD EPYC).", "DD-RSH-CAM relaxation, with a search for lower states, in our DFT code, 2 runs (78 atoms): 310 to 1,034 s each on 8 vCPUs (AMD EPYC).", "DD-RSH-CAM band edges of the host in our DFT code (6 atoms): 13 s on 16 vCPUs (AMD EPYC).", "DD-RSH-CAM relaxation of the host's own cell in our DFT code (6 atoms): 21 s on 8 vCPUs (AMD EPYC).", "DD-RSH-CAM band edges of the host in our DFT code (6 atoms): 43 s on 8 vCPUs (Intel Xeon).", "DD-RSH-CAM relaxation, with a search for lower states, in our DFT code (78 atoms): 29 s on one H200.", "HSE06 single point of a reference in our DFT code, 2 runs (2 atoms): 37 to 61 s each on 8 vCPUs (AMD EPYC).", "r²SCAN single point, with a search for lower states, in our DFT code, 3 runs (78 atoms): 42 to 103 s each on 8 vCPUs (AMD EPYC, Intel Xeon).", "r²SCAN single point of a reference in our DFT code, 2 runs (2 atoms): 6 to 7 s each on 8 vCPUs (AMD EPYC)."]}